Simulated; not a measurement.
{"material": "amorphous SiO₂/largely crystalline HfO₂ with an oxide layer of 75% Ti and 25% Pm", "family": "dipole layers between amorphous silica and largely crystalline hafnia", "design": {"dopant": "Ti", "codopant": "Pm", "share": 25}, "added_cations_1e14_per_cm2": {"Pm": 1.81, "Ti": 5.44}, "method": "Learned potentials made this structure. NEP89 quenched the two films, and PET-MAD relaxed them, and then, with every mass set to 25 u, melted the middle of the stack at 5000 K, held it at 3200 K for 4.5 ps, cooled it to 1400 K in 9 ps and then to 100 K, and relaxed it. r²SCAN in our DFT code at 500 eV (PAW, Γ point, dipole correction) then relaxed it for up to 12 steps, towards 0.12 eV/Å. Atoms tagged 0 stayed where the potentials put them, and those tagged 2 moved as one body. The undoped stacks' and crystalline oxides' values were calculated beforehand in our DFT code, with the same PAW files. A threshold shift is the vacuum step of a blank, which is the same stack with a layer of HfO₂, less this stack's. The learned potential is poor for open 4f shells, so it melted La in place of Pm, and only the DFT relaxation tells the two apart. There Pm is trivalent, with its 4f electrons held in the core, so their levels are left out of the gap.", "check_against_measurements": "This method missed its check: for six elements, differences between mean shifts were 0.32 V off, where 0.25 was allowed and predicting no change gives 0.44. That supports a large change's direction, and not its size. The other quantities are unchecked. No measured shift was compared for Pm. Measured with Ti alone, in other stacks: about +0.25 V for 1 nm of its oxide (Maeng et al., Applied Physics Letters 96, 082905, 2010).", "limits": "There is no silicon channel, gate metal or fixed charge, and the layer was put at the interface by hand. The potentials have no explicit long-range electrostatics. PET-MAD's energies favour large dipoles more than r²SCAN's do, so it probably exaggerates differences between layers. The slab's free faces can set its gap. The melt's height is fixed by an assumed volume for each oxide, which the added thickness mostly repeats.", "note": "This is one small glass. Its step scatters from glass to glass by 0.6 to 1.2 V, depending on the layer, so only the mean of many is a prediction. A state's shares are as our DFT code divides it among the atoms, and another division would give other shares.", "caution": "Some of these results are doubtful; see the notes after them.", "zero_of_the_shifts": "The blank only adds HfO₂ to HfO₂, which should shift nothing, yet its vacuum step lies 0.26 ± 0.05 V from that of the stack with no layer, for an unknown cause. So the zero of these shifts is unsure by about that much, and those from the blank were mostly more negative than the measured ones. This layer's mean shift is negative from the blank and positive from the stack with no layer, so the calculation doesn't show which way it moves a threshold.", "threshold_shift_of_all_cells_V": {"mean": -0.133, "standard_error": 0.073, "cells": 127, "mean_from_the_stack_with_no_layer": 0.135}, "r2SCAN": {"vacuum_step_hafnia_less_silica_eV": -1.552, "slab_gap_eV": 3.356, "highest_filled_state_shares": {"Si": 0.0, "O": 0.96, "Hf": 0.04, "Ti": 0.0, "Pm": 0.0}, "lowest_empty_state_shares": {"Si": 0.01, "O": 0.2, "Hf": 0.03, "Ti": 0.77, "Pm": 0.0}, "threshold_shift_V": 0.591, "largest_force_left_eV_per_angstrom": 0.063, "dopants": {"Pm": {"effective_coordination_number": 6.03, "oxygen_bond_angstrom": 2.415, "share_of_its_oxygens_on_Si": 0.58, "share_of_its_oxygens_on_Hf": 0.33}, "Ti": {"effective_coordination_number": 4.17, "oxygen_bond_angstrom": 1.841, "share_of_its_oxygens_on_Si": 0.45, "share_of_its_oxygens_on_Hf": 0.36}}, "Si_O_Si_bridges": 40, "oxygens_on_one_Si": 16, "O_O_bonds": 0}, "structure_from_the_learned_potentials": {"cell_angstrom": [10.5, 10.5, 29.0], "elements": "Si O Si O O Si Si O Si O O O O Si O Si O O O O Si O Si O O Si Si Si O O O O Si O O Si O O O Si O O O Si O Si O O O O O O O Si Si O O O O O O O Si Si Si O Si O O Si O O Hf Hf Hf Hf Hf O O O Hf Hf O Hf Hf O O O O O O Hf O O O O O O Hf Hf O Hf O O O O O O Hf O O O Hf O Hf O Hf Hf O O O O O Hf O Hf O O O O O Hf Hf O Hf Hf O O O O O O O O O O Ti Pm O Ti O Ti O Ti Pm O O O O O O Ti O O Ti O O", "tags": "11110010100100000000010111100001010100101010001010110011000111111111001122212222211122112112121211111212111212122212112122121212122112212111212211111111111111111111111", "positions_angstrom": [[7.026, 4.769, 9.042], [8.199, 0.589, 10.343], [3.168, 0.308, 13.663], [4.711, 10.186, 14.054], [0.617, 8.298, 5.72], [5.634, 7.336, 8.4], [5.027, 4.718, 11.094], [6.863, 6.361, 8.85], [6.108, 10.28, 13.147], [8.092, 10.269, 7.796], [0.619, 5.64, 5.855], [4.944, 7.834, 9.735], [3.835, 1.949, 5.229], [0.667, 4.243, 6.685], [4.625, 6.351, 7.574], [8.202, 0.136, 6.201], [4.425, 3.103, 7.471], [7.179, 9.641, 5.389], [0.771, 4.534, 8.284], [8.822, 2.155, 8.43], [4.677, 1.736, 8.309], [5.532, 4.362, 9.595], [8.435, 2.931, 7.063], [2.159, 9.249, 10.169], [5.133, 3.305, 11.884], [2.112, 5.79, 11.616], [4.589, 1.826, 11.488], [1.352, 7.004, 6.315], [7.817, 1.752, 6.078], [5.42, 7.312, 5.228], [9.778, 3.491, 6.363], [10.066, 8.852, 9.994], [3.579, 0.453, 5.872], [7.68, 3.342, 13.475], [2.006, 3.444, 6.253], [2.782, 8.807, 11.627], [9.753, 10.49, 5.721], [1.272, 7.04, 7.949], [2.274, 7.324, 12.048], [5.799, 8.831, 5.794], [4.374, 8.832, 11.813], [2.869, 7.014, 5.767], [3.403, 1.525, 12.607], [7.788, 0.97, 8.844], [6.238, 1.427, 8.633], [0.658, 9.84, 6.217], [8.058, 4.4, 10.204], [2.009, 0.063, 5.662], [9.497, 6.537, 9.243], [0.725, 9.852, 7.826], [0.387, 0.689, 10.197], [9.428, 0.011, 12.576], [3.978, 0.544, 7.45], [3.627, 3.347, 6.075], [9.047, 7.669, 10.397], [2.226, 9.761, 12.847], [5.976, 8.555, 7.387], [4.214, 4.76, 5.476], [7.401, 4.099, 7.586], [1.342, 5.044, 12.84], [7.522, 8.196, 10.417], [4.115, 1.752, 9.906], [7.594, 0.463, 18.649], [0.499, 6.002, 8.942], [9.593, 0.838, 11.17], [3.455, 5.106, 11.104], [0.771, 9.771, 9.467], [7.725, 1.558, 17.462], [4.566, 9.791, 5.311], [4.319, 6.324, 5.971], [9.519, 2.323, 11.862], [1.031, 5.726, 10.433], [6.807, 4.408, 22.24], [9.394, 2.655, 23.339], [4.144, 9.658, 23.332], [9.7, 5.857, 16.373], [9.396, 9.655, 23.336], [8.247, 0.909, 23.764], [5.398, 6.156, 21.756], [2.676, 6.157, 21.951], [1.56, 4.408, 22.243], [2.55, 0.745, 18.292], [5.314, 8.042, 15.838], [0.523, 2.703, 19.499], [9.393, 6.154, 23.338], [5.438, 4.411, 23.715], [9.24, 7.974, 19.578], [1.034, 4.528, 20.092], [0.188, 7.91, 23.705], [0.751, 6.429, 17.837], [2.65, 2.67, 18.832], [1.56, 7.908, 22.235], [8.27, 4.22, 16.454], [8.246, 4.408, 23.767], [9.172, 0.137, 18.883], [0.187, 4.404, 23.713], [3.272, 5.936, 15.003], [1.209, 0.815, 20.105], [7.684, 7.569, 18.27], [2.397, 7.573, 18.162], [6.845, 9.557, 18.189], [6.809, 7.903, 22.237], [0.334, 7.026, 14.98], [2.673, 2.66, 21.955], [6.716, 0.775, 19.99], [3.958, 8.012, 19.491], [6.68, 4.626, 20.143], [0.149, 2.65, 21.757], [4.461, 2.836, 19.786], [7.928, 6.154, 21.945], [6.458, 7.843, 20.077], [5.394, 2.666, 21.756], [6.81, 0.908, 22.237], [2.673, 9.659, 21.944], [0.093, 9.503, 19.691], [5.436, 0.91, 23.704], [9.585, 1.159, 16.599], [5.197, 9.606, 19.589], [8.247, 7.901, 23.764], [5.669, 3.044, 18.299], [7.923, 2.66, 21.95], [2.997, 7.912, 23.762], [0.652, 4.581, 15.662], [4.144, 2.66, 23.341], [1.277, 7.739, 20.083], [1.558, 0.908, 22.237], [3.912, 4.651, 20.162], [2.997, 0.906, 23.763], [8.851, 5.716, 18.45], [0.146, 9.659, 21.751], [5.438, 7.908, 23.708], [5.094, 6.112, 19.613], [7.467, 3.94, 18.391], [2.996, 4.411, 23.772], [4.145, 6.158, 23.341], [10.398, 6.18, 19.676], [5.396, 9.654, 21.748], [9.17, 3.13, 19.106], [2.799, 8.244, 16.33], [6.349, 6.075, 17.964], [0.153, 6.153, 21.758], [3.947, 0.708, 19.849], [0.187, 0.903, 23.711], [7.92, 9.655, 21.955], [9.336, 7.112, 11.893], [5.754, 0.742, 11.871], [4.65, 6.333, 16.113], [9.246, 4.739, 12.005], [5.773, 5.104, 15.345], [4.051, 9.419, 15.92], [5.845, 5.99, 11.743], [1.516, 5.691, 14.61], [1.482, 9.493, 18.249], [5.923, 7.816, 11.313], [9.026, 8.51, 14.125], [7.235, 0.532, 14.055], [8.521, 7.526, 16.488], [0.721, 1.646, 17.644], [6.707, 8.803, 12.872], [8.545, 5.807, 14.389], [9.627, 2.09, 14.858], [7.395, 4.529, 14.857], [9.588, 9.958, 15.827], [4.224, 10.198, 17.583], [8.612, 1.676, 13.494], [3.796, 6.121, 17.792], [2.764, 0.354, 15.228]]}, "structure_after_r2SCAN": {"cell_angstrom": [10.5, 10.5, 29.0], "elements": "Si O Si O O Si Si O Si O O O O Si O Si O O O O Si O Si O O Si Si Si O O O O Si O O Si O O O Si O O O Si O Si O O O O O O O Si Si O O O O O O O Si Si Si O Si O O Si O O Hf Hf Hf Hf Hf O O O Hf Hf O Hf Hf O O O O O O Hf O O O O O O Hf Hf O Hf O O O O O O Hf O O O Hf O Hf O Hf Hf O O O O O Hf O Hf O O O O O Hf Hf O Hf Hf O O O O O O O O O O Ti Pm O Ti O Ti O Ti Pm O O O O O O Ti O O Ti O O", "tags": "11110010100100000000010111100001010100101010001010110011000111111111001122212222211122112112121211111212111212122212112122121212122112212111212211111111111111111111111", "positions_angstrom": [[7.072, 4.776, 9.046], [8.212, 0.605, 10.341], [3.083, 0.48, 13.667], [4.643, 10.327, 13.993], [0.617, 8.298, 5.72], [5.634, 7.336, 8.4], [5.001, 4.781, 11.056], [6.863, 6.361, 8.85], [6.051, 10.4, 13.056], [8.092, 10.269, 7.796], [0.619, 5.64, 5.855], [4.926, 7.858, 9.726], [3.835, 1.949, 5.229], [0.667, 4.243, 6.685], [4.625, 6.351, 7.574], [8.202, 0.136, 6.201], [4.425, 3.103, 7.471], [7.179, 9.641, 5.389], [0.771, 4.534, 8.284], [8.822, 2.155, 8.43], [4.677, 1.736, 8.309], [5.591, 4.35, 9.616], [8.435, 2.931, 7.063], [2.148, 9.247, 10.224], [5.0, 3.387, 11.884], [2.089, 5.838, 11.525], [4.486, 1.913, 11.437], [1.352, 7.004, 6.315], [7.817, 1.752, 6.078], [5.42, 7.312, 5.228], [9.778, 3.491, 6.363], [10.055, 8.881, 9.987], [3.579, 0.453, 5.872], [7.683, 3.373, 13.077], [2.006, 3.444, 6.253], [2.753, 8.825, 11.692], [9.753, 10.49, 5.721], [1.272, 7.04, 7.949], [2.21, 7.34, 12.097], [5.799, 8.831, 5.794], [4.344, 8.805, 11.865], [2.869, 7.014, 5.767], [3.291, 1.624, 12.547], [7.788, 0.97, 8.844], [6.238, 1.427, 8.633], [0.658, 9.84, 6.217], [8.158, 4.462, 10.161], [2.009, 0.063, 5.662], [9.459, 6.599, 9.119], [0.725, 9.852, 7.826], [0.44, 0.708, 10.121], [9.454, 0.043, 12.491], [3.978, 0.544, 7.45], [3.627, 3.347, 6.075], [9.022, 7.682, 10.316], [2.232, 9.802, 12.925], [5.976, 8.555, 7.387], [4.214, 4.76, 5.476], [7.401, 4.099, 7.586], [1.324, 4.982, 12.683], [7.501, 8.239, 10.386], [4.05, 1.817, 9.862], [7.399, 0.468, 18.249], [0.45, 6.014, 8.892], [9.652, 0.866, 11.082], [3.444, 5.236, 10.951], [0.788, 9.758, 9.454], [7.442, 1.583, 17.08], [4.566, 9.791, 5.311], [4.319, 6.324, 5.971], [9.64, 2.36, 11.734], [0.961, 5.814, 10.393], [6.602, 4.427, 21.796], [9.189, 2.674, 22.894], [3.939, 9.676, 22.887], [9.55, 5.868, 16.003], [9.191, 9.674, 22.892], [8.042, 0.928, 23.32], [5.193, 6.175, 21.311], [2.471, 6.176, 21.507], [1.355, 4.427, 21.798], [2.48, 0.811, 17.392], [5.32, 7.802, 15.575], [0.441, 2.702, 19.014], [9.188, 6.173, 22.894], [5.233, 4.43, 23.271], [9.111, 8.038, 19.08], [0.859, 4.557, 19.638], [-0.018, 7.929, 23.26], [0.61, 6.524, 17.419], [2.494, 2.654, 18.258], [1.355, 7.927, 21.79], [8.15, 4.228, 16.069], [8.041, 4.427, 23.322], [8.997, 0.189, 18.432], [-0.018, 4.422, 23.268], [3.252, 5.862, 14.755], [0.964, 0.868, 19.725], [7.522, 7.569, 17.869], [2.27, 7.645, 17.738], [6.712, 9.546, 17.79], [6.604, 7.922, 21.792], [0.212, 7.036, 14.637], [2.468, 2.679, 21.51], [6.518, 0.794, 19.576], [3.786, 7.975, 19.134], [6.54, 4.622, 19.706], [-0.056, 2.669, 21.312], [4.255, 2.787, 19.313], [7.723, 6.173, 21.5], [6.297, 7.808, 19.629], [5.189, 2.685, 21.311], [6.605, 0.927, 21.792], [2.468, 9.678, 21.499], [-0.008, 9.598, 19.227], [5.231, 0.928, 23.259], [9.36, 1.194, 16.307], [4.991, 9.591, 19.146], [8.042, 7.92, 23.32], [5.455, 3.106, 17.85], [7.718, 2.679, 21.506], [2.792, 7.931, 23.317], [0.562, 4.618, 15.413], [3.939, 2.678, 22.897], [1.117, 7.808, 19.637], [1.353, 0.927, 21.793], [3.741, 4.602, 19.764], [2.792, 0.925, 23.318], [8.689, 5.725, 18.051], [-0.059, 9.678, 21.307], [5.233, 7.927, 23.263], [4.911, 6.061, 19.203], [7.309, 3.901, 17.964], [2.791, 4.43, 23.328], [3.94, 6.177, 22.896], [10.253, 6.233, 19.239], [5.191, 9.673, 21.304], [9.068, 3.08, 18.557], [2.647, 8.244, 15.834], [6.171, 6.013, 17.514], [-0.052, 6.172, 21.313], [3.762, 0.702, 19.197], [-0.018, 0.922, 23.266], [7.715, 9.674, 21.51], [9.318, 7.097, 11.793], [5.629, 0.794, 11.764], [4.65, 6.082, 15.879], [9.358, 4.745, 11.931], [5.632, 4.818, 15.012], [4.125, 9.142, 15.556], [5.818, 6.032, 11.739], [1.472, 5.731, 14.41], [1.448, 9.591, 17.811], [5.908, 7.851, 11.284], [8.973, 8.491, 13.867], [7.146, 0.731, 13.91], [8.384, 7.556, 16.083], [0.578, 1.604, 17.179], [6.69, 8.929, 12.832], [8.438, 5.802, 14.042], [9.55, 2.263, 14.651], [7.296, 4.485, 14.462], [9.452, 10.046, 15.452], [4.197, 9.946, 17.157], [8.617, 1.716, 13.292], [3.605, 6.1, 17.452], [2.689, 0.685, 15.227]]}, "notes_on_the_results": {"known_limit": "Where our DFT code holds a lanthanide's 4f shell in the core, it uses pslibrary's PAW files with an added f projector. That projector was set by agreement with VASP, so a repeat in VASP isn't wholly independent. "}, "run_times": ["melt and quench of 2 cells with the learned potential PET-MAD, 64 runs (167 atoms): 2,032 to 8,424 s each on 4 vCPUs (AMD EPYC, Intel Xeon).", "r²SCAN relaxation in our DFT code, 128 runs (167 atoms): 123 to 1,285 s each on 16 vCPUs (AMD EPYC, Intel Xeon).", "HSE06 single point in our DFT code, 4 runs (167 atoms): 502 to 1,219 s each on 16 vCPUs (AMD EPYC, Intel Xeon)."]}